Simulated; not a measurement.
{"formula": "PbMoBr6", "space_group": "C2/m", "property": "band gap", "method": {"name": "HSE06, without phonons or spin–orbit coupling", "program": "dft", "known_error": "In our tests HSE06 left no gap in two magnets that are measured to have one of about 1 eV or more."}, "notes": ["The calculation keeps the crystal's symmetry, so it could miss a gap that needs orbitals or charges to order, or atoms to pair.", "Spin–orbit coupling, which is left out, can open a gap in a partly filled 4d or 5d shell.", "An atomic sphere holds only a third to three quarters of a 4d or 5d ion's spin.", "The remaining notes are on the crystal's structure and ground state.", "r²SCAN+U+rVV10 can choose the wrong magnetic order, or give one to a crystal that really has none."], "caution": "The crystal's structure or ground state is in some doubt; see the notes after the results.", "structure": {"cell": {"a": 6.488, "b": 11.518, "c": 7.198, "beta": 100.13}, "sites": [["Pb", "2a", 0, 0, 0], ["Mo", "2c", 0, 0, 0.5], ["Br", "4i", 0.3269, 0, 0.7688], ["Br", "8j", -0.1629, 0.1568, 0.693]], "relaxed_in": "r²SCAN+U+rVV10 (U = 2.7 eV on Mo)", "starting_structure": "a calculated one from the Alexandria database"}, "values": {"band_gap_eV": 0.0, "sizes_of_the_largest_moments_within_atomic_spheres_μB": {"Mo": 1.85}}, "ground_state": {"method": "r²SCAN+U+rVV10", "program": "dft", "energy_above_hull_meV_per_atom": 92, "band_gap_eV": 0.08, "band_gap_with_spin_orbit_eV": 0.08, "magnetic_order": "antiferromagnetic"}, "notes_on_the_results": {"notes": ["The bands touch, cross or nearly do, so any gap is under 0.05 eV.", "The band edges aren't followed once the gap has closed, so how far the bands overlap or have crossed is unknown.", "The remaining notes are on the crystal's structure and ground state.", "The crystal's relaxation moved far from the starting structure.", "The gap in r²SCAN+U+rVV10 may be too narrow, but a U on Mo or W can also open a gap in a crystal that is really a metal."]}, "run_times": {"this_property": ["HSE06 single point with band energies, 2 runs (16 atoms, 18 k-points, bands at 8 k-points, spin-polarised): 41 to 43 s each on 32 vCPUs (Intel Xeon).", "PBEsol+U single point, 6 runs (16 atoms, 6 k-points, spin-polarised): 4 to 6 s each on 4 vCPUs (AMD EPYC), summing to 33 s.", "PBEsol+U search for the lowest filling of the orbitals (16 atoms, 6 k-points, spin-polarised, light settings): 6 s on 4 vCPUs (AMD EPYC).", "Together these used 47 vCPU-minutes."]}}